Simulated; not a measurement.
{"formula": "LaNi2Al", "space_group": "R-3m", "property": "electric field gradients and quadrupole couplings", "method": {"name": "r²SCAN", "program": "our DFT code", "known_error": "In our tests on 74 crystals, 83 quadrupole couplings of various elements lay typically 10% from the measured ones, and within 25% four times in five, though small ones can be far off."}, "notes": ["The gradients are for atoms at rest. Vzz is the tensor's principal value of largest size. A coupling is the size of eQVzz/h, for the isotope's tabulated quadrupole moment Q (Stone, IAEA, INDC(NDS)-0833, 2021).", "The gradient at Ni is less sure than the known error says. In our repeats of gradients over 0.3 × 10²¹ V/m² that passed our other checks, our DFT code's and VASP's sizes differed by over a quarter at 17 of 48 sites of Ni and 12 of 44 of Ir, against 4% of all others."], "caution": "Some of these results are doubtful; see the notes after them.", "structure": {"cell": {"a": 4.188, "c": 14.568}, "sites": [["La", "3a", 0, 0, 0], ["Ni", "6c", 0, 0, 0.1948], ["Al", "3b", 0, 0, 0.5]], "relaxed_in": "r²SCAN", "starting_structure": "a calculated one from the Alexandria database"}, "values": {"sites": {"La": {"Vzz_1e21_V_per_m2": -10.6, "asymmetry": 0.0, "isotope": "139La", "quadrupole_coupling_size_MHz": 52.9, "highest_NQR_line_MHz": 11.3}, "Ni": {"Vzz_1e21_V_per_m2": 5.82, "asymmetry": 0.0, "isotope": "61Ni", "quadrupole_coupling_size_MHz": 22.8, "highest_NQR_line_MHz": 11.4}, "Al": {"Vzz_1e21_V_per_m2": 4.1, "asymmetry": 0.0, "Vzz_axis": "along c", "isotope": "27Al", "quadrupole_coupling_size_MHz": 14.5, "highest_NQR_line_MHz": 4.36}}}, "ground_state": {"method": "r²SCAN", "program": "our DFT code", "energy_above_hull_meV_per_atom": 0, "magnetic_order": "none"}, "notes_on_the_results": {"notes": ["By Löwdin's projections, Al's p orbital along the axis of Vzz holds 0.74 electrons, and the two across it 0.90 each on average. These counts move charge from anions to cations, so they compare only between sites with like neighbours, and to about 0.03 electron. In our tests an imbalance of under 0.2 electron followed the gradient poorly.", "At La and Ni, a coarser mesh of k-points may change the gradient by up to a quarter, or by 0.04 × 10²¹ V/m² where it is small.", "The remaining notes are on the crystal's structure and ground state.", "Learned potentials relaxed some other structures of this formula and put them higher, and DFT didn't calculate them, so one may still be lower."]}, "run_times": {"this_property": ["Our DFT code, r²SCAN single point with electric field gradients (4 atoms, 15,680 k-points): 30 s on 16 vCPUs (AMD EPYC).", "Our DFT code, r²SCAN single point with electric field gradients (4 atoms, 5,600 k-points): 33 s on 4 vCPUs (AMD EPYC).", "Our DFT code, r²SCAN single point (4 atoms, 3,125 k-points): 25 s on 4 vCPUs (AMD EPYC).", "Together these used 12 vCPU-minutes."]}}